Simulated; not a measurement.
{"formula": "RbNa6Hg4", "space_group": "P-6m2", "property": "optical response and colour of a metal", "method": {"name": "r²SCAN", "program": "dft", "known_error": "In our tests on 21 metals, its reflectance near 633 nm missed the measured one by 4 percentage points in the median, but by 19 to 28 in copper, TiN and AuAl₂, and in an earlier test by 38 in VN."}, "notes": ["The spectrum is that of independent particles, without local fields or spin–orbit coupling. The free electrons' damping isn't calculated, but taken as 0.1 eV. The transitions between bands are smeared by 0.1 eV, and their lifetimes, which would smooth peaks and dips, are left out.", "A reflectance is a flat surface's at normal incidence, and the colour is that of its mirror reflection in daylight. They and ε are means over polarisations. The film is free-standing and has that mean ε, and the sunlight is AM1.5G. The sphere is far smaller than the wavelength, and a value for a range is a mean over photon energy.", "The lowest plasmon is taken as the first energy at which ε₁ rises through zero with an ε₂ under 2, or under 5 if that zero is sharp. The strongest peak of energy loss can lie far higher."], "values": {"unscreened_plasma_energy_of_free_electrons_eV": 2.41, "least_unscreened_plasma_energy_over_polarisations_eV": 2.13, "polarisation_of_plasmon_and_onset": "along c", "lowest_plasmon_eV": 3.61, "interband_onset_eV": null, "width_of_clear_window_above_plasmon_eV": 0.23, "reflectance_percent": {"450 nm": 69, "550 nm": 75, "633 nm": 75, "650 nm": 75}, "permittivity_at_633_nm": {"ε1": -11, "ε2": 6.4}, "interband_ε2": {"0.5 eV": 76, "0.75 eV": 54, "1 eV": 39, "1.25 eV": 23, "1.5 eV": 16, "2 eV": 6.0, "3 eV": 1.8, "5 eV": 2.1}, "plasmonic_quality_−ε1/ε2_at_633_nm": 1.7, "colour_CIELAB": {"L*": 89, "a*": -1, "b*": 4, "C*": 4}, "sunlight_absorbed_by_an_opaque_piece_percent": 27, "daylight_through_a_10_nm_film_percent": 55, "width_of_hyperbolic_range_eV": 0.0, "absorption_of_a_small_sphere_in_water_um2_per_um3": {"400 to 700 nm": 70, "700 to 1350 nm": 5.0}, "mean_interband_ε2_from_800_to_2500_nm": 39}, "structure": {"cell": {"a": 8.866, "c": 5.029}, "sites": [["Rb", "1a", 0, 0, 0], ["Na", "3j", 0.5318, 0.4682, 0], ["Na", "3k", 0.2014, 0.7986, 0.5], ["Hg", "1c", "1/3", "2/3", 0], ["Hg", "3k", 0.7859, 0.2141, 0.5]], "relaxed_in": "r²SCAN", "starting_structure": "a calculated one from the Alexandria database"}, "ground_state": {"method": "r²SCAN", "program": "dft", "energy_above_hull_meV_per_atom": 19, "magnetic_order": "none"}, "notes_on_the_results": {"notes": ["The free electrons' plasma energy is 2.41 eV (2.1 across c and 2.9 along c). The plasmon is given for light polarised along c, where the crystal conducts best. With the transitions between bands, the lowest plasmon lies at 3.61 eV, where that polarisation's ε₁ rises through zero and ε₂, with the free electrons' part, is 0.57. By axis, the lowest plasmons are: 3.81 eV (a zero at 0.17 eV is too damped) across c and 3.61 eV along c.", "Up to 8 eV, the mean ε₂ of the transitions between bands has a local peak of 3.4 at 4.3 eV. For light polarised along c, the ε₂ of the transitions between bands is already over 1 at 0.3 eV, the lowest energy that is looked at, so no onset is given. But it falls under 1 higher up. Counting only energies below 5 eV, it stays there longest from 3.09 eV, and that stretch ends at 3.84 eV. It stays under 1 from the plasmon up to 3.84 eV, which is a clear window of 0.23 eV.", "At 633 nm, depending on the polarisation, it reflects 77% across c and 72% along c, a contrast of 4 points by the unrounded values.", "Between 0.5 and 5 eV, a small sphere of it in water absorbs with its most prominent peak at 3.12 eV, where its cross-section for each volume is 155 μm² per μm³ and ε is −3.3 + 1.8i for the polarisation that absorbs most. The sphere's plasmon needs ε₁ near −3.5 and a small ε₂.", "From 5.32 eV to 5.92 eV, ε₁ is negative for one polarisation and positive for another, and that is the widest of several such stretches. But to count as hyperbolic it has to be larger in size than ε₂ in both, and no such range is 0.05 eV wide. Within that stretch it comes nearest at 5.56 eV, where ε is −0.91 + 1.2i across c and 0.21 + 1.8i along c."]}, "run_times": {"this_property": ["r²SCAN single point with independent-particle optics (11 atoms, 225 k-points, 165 bands, k·p interpolation between the k-points): 2.3 min on 4 vCPUs (Intel Xeon)."]}}